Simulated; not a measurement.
{"formula": "KBiIn2Cl6", "space_group": "R3", "property": "spin–orbit splittings at the band edges", "method": {"name": "r²SCAN with spin–orbit coupling", "program": "dft", "known_error": "In our tests on 11 semiconductors with no atom heavier than tellurium, r²SCAN's split-off energies were typically 5% under the measured ones (in Carrier and Wei, arXiv:cond-mat/0403409), while its gaps are usually too narrow, and its spin splittings have had only one test against measurement (Sakano et al., arXiv:1205.3005)."}, "notes": ["The bands, and so the gap, were made self-consistent with spin–orbit coupling, with no atom moved.", "Coordinates of k are in the reciprocal axes of the conventional cell.", "The remaining notes are on the crystal's structure and ground state.", "Without spin–orbit coupling, the gap in r²SCAN+rVV10 of a compound of Pb, Bi or Po can be far wider than the real one, as it is in PbTe and Bi₂Te₃.", "With spin–orbit coupling a gap in r²SCAN+rVV10 is usually too narrow, so it needn't be nearer the real one than the gap without."], "caution": "The crystal's structure or ground state is in some doubt; see the notes after the results.", "values": {"r²SCAN_gap_without_the_coupling_eV": 3.0, "r²SCAN_gap_with_the_coupling_eV": 2.39, "valence_top_at": "near k = (0, 0.01, 1.44)", "conduction_bottom_at": "near k = (0.08, 0.08, 1.5)", "valence_spin_splitting_meV": 1, "valence_spin_splitting_coefficient_α_eV_Å": "under 0.05", "conduction_spin_splitting_meV": 100, "conduction_spin_splitting_coefficient_α_eV_Å": 0.42}, "structure": {"cell": {"a": 7.958, "c": 17.034}, "sites": [["K", "3a", 0, 0, 0], ["Bi", "3a", 0, 0, 0.4775], ["In", "3a", 0, 0, 0.2418], ["In", "3a", 0, 0, 0.758], ["Cl", "9b", -0.0031, 0.4032, 0.2174], ["Cl", "9b", 0.0861, 0.6834, 0.0403]], "relaxed_in": "r²SCAN+rVV10", "starting_structure": "a calculated one from the Alexandria database"}, "ground_state": {"method": "r²SCAN+rVV10", "program": "dft", "energy_above_hull_meV_per_atom": 129, "magnetic_order": "none"}, "notes_on_the_results": {"notes": ["Without the coupling, the conduction edge at the zone-boundary point k = (0, 0, 1.5) has three levels within 1.10 eV. With it, the second pair of levels there lies 1.31 eV higher than the first, and the third 1.81 eV higher. The closest fit to one threefold level has a split-off energy of 1.18 eV. That doesn't count as a value, since levels so far apart may be unrelated, and fit by chance.", "Without the coupling, the valence edge isn't a threefold level that lies clear of the other bands, so it gets no split-off energy.", "Spins at the valence edge: the band's two branches lie 1.5 meV apart. The edge lies 0.024 Å⁻¹ from the zone-boundary point k = (0, 0, 1.5), where time reversal makes them meet, and under 1 meV higher than the band there. Near that point they have no splitting that is linear in k, or one with a coefficient under 0.05 eV Å. The fit gives about 0.035, which is too small to be resolved here.", "Spins at the conduction edge: the band's two branches lie 100 meV apart. The edge lies 0.132 Å⁻¹ from the zone-boundary point k = (0, 0, 1.5), where time reversal makes them meet, and 29 meV lower than the band there. Near that point they part by 2αk, with a linear coefficient α of 0.42 eV Å across [0 0 1] and 0.08 along it. The spins mix Rashba's pattern with a radial one. Their component along any one axis makes up at most 50% of their squared length, with each direction of k weighted by its splitting squared. Rashba's pattern makes up 25% of the spins' squared length, with the same weights.", "The remaining notes are on the crystal's structure and ground state.", "The crystal's relaxation moved far from the starting structure."]}, "run_times": {"this_property": ["r²SCAN single point, 2 runs (10 atoms): 10 s (50 k-points) and 19 s (5×5×5 k-mesh) on 4 vCPUs (Intel Xeon).", "r²SCAN single point with band energies, 2 runs (10 atoms, 50 k-points): 10 s (bands at 3 k-points) and 29 s (bands at 47 k-points) on 4 vCPUs (Intel Xeon).", "r²SCAN+SOC single point with band energies (10 atoms, 50 k-points, with a search for the band edges over many further k-points): 48 s on 16 vCPUs (Intel Xeon).", "Together these used 17 vCPU-minutes."]}}